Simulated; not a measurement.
{"formula": "CuAg4Au4", "space_group": "I4/mmm", "property": "Bader charges", "method": {"name": "r²SCAN, with Bader's analysis of the density", "program": "our DFT code", "known_error": "In our tests on over 100 crystals, our DFT code's and VASP's mean charges of an element differed by 0.01 e in the median, and by about 0.3 e at most, in perchlorates, where our DFT code's match a calculation with all the electrons."}, "notes": ["A Bader charge is not an oxidation state: in a salt it's usually smaller, and in an alloy it also counts how the atoms share the space.", "Our own script averages the atoms' charges, and gives any maximum of the density on a bond between two like atoms of a non-metal or metalloid to those atoms.", "Electrons between the atoms, as in an electride, count as an atom's unless the density has a maximum there.", "The values leave out spin–orbit coupling."], "structure": {"cell": {"a": 8.571, "c": 4.112}, "sites": [["Cu", "2a", 0, 0, 0], ["Ag", "8h", 0.3371, 0.3371, 0], ["Au", "8i", 0.3265, 0, 0]], "relaxed_in": "r²SCAN", "starting_structure": "a calculated one from the Alexandria database"}, "values": {"mean_charges_e": {"Cu": 0.27, "Ag": 0.16, "Au": -0.23}, "mean_basin_volumes_Å3": {"Cu": 12.6, "Ag": 15.8, "Au": 18.9}}, "ground_state": {"method": "r²SCAN", "program": "our DFT code", "energy_above_hull_meV_per_atom": 39, "magnetic_order": "none"}, "run_times": {"this_property": ["Our DFT code, r²SCAN single point with Bader charges (9 atoms, 648 k-points): 56 s on 4 vCPUs (Intel Xeon)."]}}